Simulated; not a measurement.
{"formula": "Hf2TiZnN", "space_group": "P4/mmm", "property": "relaxed structure and formation energy", "method": {"name": "r²SCAN", "program": "dft", "known_error": "On compounds other than oxides and halides in our tests, it missed measured formation enthalpies by 0.06 eV per atom and volumes by 1.6% on average. Its competing phases and elements may have used any of our builds. Put on one zero, their energies agreed within 0.13 meV per atom in nine of ten, but about one magnetic run in fifty ended in another state."}, "notes": ["A learned potential took the relaxation's first steps, and DFT finished it. No distortion of lower symmetry was looked for, except any that an order of spins or orbitals brings, so the crystal may be unstable against one.", "The values with spin–orbit coupling rest on a further run, with no atom moved and the spins started along c. All the others leave it out.", "The hull is built from a list of measured and predicted phases of these elements, in the same method. Most of those were relaxed by a learned potential and then loosely by DFT, which in a few left the potential's cell as it was.", "In our tests the cohesive energies of 22 transition metals missed by 0.4 eV per atom on average, and a compound carries its elements' errors in proportion.", "The states at the Fermi level are averaged over about 0.1 eV.", "Our list of phases has no other structure of this formula, so none was compared.", "r²SCAN can give a metal moments that are too large, or that the real one lacks, and can choose the wrong order."], "structure": {"cell": {"a": 4.408, "c": 4.037}, "sites": [["Hf", "2e", 0, 0.5, 0.5], ["Ti", "1a", 0, 0, 0], ["Zn", "1c", 0.5, 0.5, 0], ["N", "1b", 0, 0, 0.5]], "relaxed_in": "r²SCAN", "before_relaxation": {"source": "a calculated one from the Alexandria database", "space_group": "P4/mmm", "cell": {"a": 4.415, "c": 4.08}, "sites": [["Hf", "2e", 0, 0.5, 0.5], ["Ti", "1a", 0, 0, 0], ["Zn", "1c", 0.5, 0.5, 0], ["N", "1b", 0, 0, 0.5]]}}, "values": {"formation_energy_eV_per_atom": -0.886, "energy_above_hull_meV_per_atom": 102, "cohesive_energy_eV_per_atom": 5.62, "band_gap_eV": 0.0, "states_at_fermi_level_per_eV_per_atom": 0.47, "unenhanced_sommerfeld_coefficient_mJ_per_K2_per_mol_of_atoms": 1.11, "density_g_per_cm3": 10.25, "volume_Å3_per_atom": 15.68, "magnetic_order": "antiferromagnetic", "kind_of_order_is_decided_in_this_method": true, "net_moment_μB_per_formula_unit": 0.0, "formation_energy_with_spin_orbit_eV_per_atom": -0.885, "band_gap_with_spin_orbit_eV": 0.0, "states_at_fermi_level_with_spin_orbit_per_eV_per_atom": 0.48, "dimensions_of_bonding": 3, "is_polar": false, "nearest_neighbours_Å": {"Ti–N": 2.02, "Hf–N": 2.2, "Hf–Zn": 2.99}, "neighbours": {"Hf": "2 N at 2.20 Å (180° apart), 4 Ti at 2.99 Å, 4 Zn at 2.99 Å and 4 Hf at 3.12 Å", "Ti": "2 N at 2.02 Å (180° apart), 8 Hf at 2.99 Å and 4 Zn at 3.12 Å", "Zn": "8 Hf at 2.99 Å and 4 Ti at 3.12 Å [cuboctahedron]", "N": "2 Ti at 2.02 Å and 4 Hf at 2.20 Å [NTi₂Hf₄ octahedron]"}, "lowest_mixture_of_other_formulas": [{"formula": "Hf3ZnN", "space_group": "Cmcm", "share_of_atoms": 0.667, "formation_energy_eV_per_atom": -0.98, "structure_is_from": "the Materials Project"}, {"formula": "Ti3ZnN", "space_group": "Cmcm", "share_of_atoms": 0.333, "formation_energy_eV_per_atom": -1.005, "structure_is_from": "the Materials Project"}], "energy_above_that_mixture_meV_per_atom": 102}, "notes_on_the_results": {"notes": ["The formation energy is relative to hcp Hf, ω-Ti (lower in r²SCAN than its usual form), hcp Zn and N₂ molecules."]}, "run_times": {"relaxation_and_ground_state": ["The learned potential PET-MAD, first guess at the structure, which DFT may not use (5 atoms): 11 s on 4 vCPUs (Intel Xeon).", "r²SCAN single point, 11 runs: from 6 s (5 atoms, 108 k-points, spin-polarised) to 33 s (10 atoms, 300 k-points, spin-polarised, light settings) on 4 vCPUs, summing to 2.8 min.", "r²SCAN single point, 3 runs (spin-polarised): from 13 s (10 atoms, 576 k-points) to 16 s (10 atoms, 384 k-points, light settings) on 16 vCPUs (AMD EPYC), summing to 43 s.", "r²SCAN relaxation (5 atoms, 490 k-points, spin-polarised, 5 steps): 20 s on 4 vCPUs (AMD EPYC).", "r²SCAN relaxation, 2 runs (spin-polarised, 4 steps): 14 s (5 atoms, 1,152 k-points) and 18 s (10 atoms, 576 k-points) on 16 vCPUs (AMD EPYC).", "r²SCAN single point (10 atoms, 294 k-points, spin-polarised, light settings): 3.2 min on 4 vCPUs (AMD EPYC).", "r²SCAN single point with band energies (10 atoms, 576 k-points, bands at 153 k-points, spin-polarised): 21 s on 16 vCPUs (AMD EPYC).", "r²SCAN single point with density of states (10 atoms, 175 k-points, 1,400-point k-mesh for the density of states, spin-polarised): 13 s on 16 vCPUs (AMD EPYC).", "r²SCAN+SOC single point with density of states (10 atoms, 175 k-points, 1,400-point k-mesh for the density of states): 33 s on 16 vCPUs (AMD EPYC).", "Together these used 64 vCPU-minutes."]}}